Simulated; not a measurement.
{"material": "amorphous Si₀.₇Zr₀.₃O₁.₄₅N₀.₃₆ on monolayer WSe₂", "family": "amorphous insulators on monolayer channels", "design": {"channel": "WSe2", "host": "Si", "guest": "Zr", "share": 0.3, "nitrogen": 0.2}, "what": "one periodic stack of amorphous Si₀.₇Zr₀.₃O₁.₄₅N₀.₃₆ and monolayer WSe₂, with two interfaces", "formula": "W12Zr14H8N18O71Se24Si33", "method": "A stack is periodic, with one perfect trigonal prismatic sheet of 12 formula units between the two faces of a film of the insulator. The film was melted and quenched alone by the learned potential PET-MAD, with every mass set to 25 u, and four hydrogens on each face, which extra anions balance (two H₂O in an oxide). Restraints kept it within 21 Å, the anions apart, and each hydrogen on an anion near its face. That potential, with D3's dispersion, laid the sheet on the film and set the stack's height. Then r²SCAN+rVV10 relaxed its atoms for up to about eight steps at Γ, and r²SCAN at one other k-point lined up the sheet and the film's middle by the potentials at their atoms. The insulator's edges are medians over 6 cells of the glass alone, which PET-MAD quenched and r²SCAN relaxed. They are from PBE0 with 1/ε∞ of exact exchange, in one snapshot of PET-MAD's zero-point and 300 K vibrations. The sheet is cut from the 2H crystal, as r²SCAN+rVV10 relaxes that. Its edges are the free sheet's in HSE06, each moved as spin–orbit coupling moves r²SCAN's. The code is our DFT code, but for the crystal, the spin–orbit shifts and the glass's ε∞, which are VASP's.", "check_against_measurements": {"summary": "This method failed its check, against 20 barriers for holes by photoemission on MoS₂ and WS₂ of one or more layers. A change of insulator was 1.31 eV off (root mean square), where 0.5 was allowed and predicting no change gives 1.28. The values were 1.0 eV off, and the worst, one each of TiO₂ and ZnO, 2.5 eV. Three changes of channel on silica were 0.95 eV off, against 0.57. Six conduction edges by internal photoemission were from 0.4 eV too low to 1.4 eV too high. These figures are from before hydrogen was tethered to the anions in the melt. The channel's gap, which the barrier for electrons subtracts, is unchecked, as are the density, the permittivity and the bonds.", "properties": {}}, "caveats": ["The barriers rest on the dipoles of the film's faces, which the potential and the assumed amount of hydrogen set, and the standard errors leave that out. The potential feels no long-range field, and nothing keeps a film unpolarised. So a stack's barriers are for the film's middle, between faces whose own can differ by 2 eV. An insulator that is grown on a sheet may meet it quite differently, and its screening of the sheet's gap isn't included.", "A stack has a gap if r²SCAN gives it over 0.3 eV at its one k-point. The others are averaged in, and the mean is unsound if they are the majority.", "By our own rule, a cell is partly crystallised if its cations' strongest Bragg peak is over half a perfect crystal's. Glassy ones have 0.15 to 0.4 of it, and some lie between.", "The hybrid's gaps of these glasses can miss those of real films by about 2 eV either way. Silica's is 9.9 eV against a measured 8.9 (Afanas'ev and Stesmans, 2000).", "The quick quench leaves defects in some films, such as molecules of water, or silicon with under four anions."], "against_photoemission": "This very pair wasn't compared. In the check's SiO₂ on multilayer WSe₂, the insulator's conduction edge over the channel's valence edge is 0.41 eV below one group's measured value. Nitrogen moves the valence edge, and this design may miss by another amount.", "this_stack": {"electron_barrier_ev": 0.789, "hole_barrier_ev": 3.935, "r2scan_gap_at_one_k_point_ev": 1.723}, "mean_of_all_stacks": {"electron_barrier_ev": 1.341, "hole_barrier_ev": 3.385, "percent_with_a_gap": 93.75}, "partly_crystallised": false, "strongest_bragg_peak_of_the_cations": 0.194, "closest_pair_across_without_hydrogen": {"atoms": "Se–O", "angstrom": 3.05}, "hydrogens_on_no_anion": 0, "oxygens_with_two_or_more_hydrogens": 0, "silicons_with_under_four_anions": 0, "quench_ps": 13.8, "structure_from_learned_potential": {"lattice_angstrom": [[11.424, 0.0, 0.0], [-5.712, 9.894, 0.0], [0.0, 0.0, 27.392]], "sites_fractional": [["W", 0.195, 0.6817, 0.0561], ["Se", 0.8618, 0.349, 0.9948], ["Se", 0.8617, 0.3484, 0.1157], ["W", 0.3623, 0.0163, 0.0548], ["Se", 0.0296, 0.6814, 0.9946], ["Se", 0.028, 0.6823, 0.1162], ["W", 0.1963, 0.1824, 0.0541], ["Se", 0.8626, 0.8486, 0.994], ["Se", 0.8618, 0.8489, 0.1153], ["W", 0.3631, 0.5157, 0.0552], ["Se", 0.0289, 0.1833, 0.994], ["Se", 0.0298, 0.1822, 0.1145], ["W", 0.5299, 0.8485, 0.0551], ["Se", 0.1975, 0.5176, 0.9956], ["Se", 0.1961, 0.515, 0.1165], ["W", 0.5292, 0.3492, 0.0543], ["Se", 0.1954, 0.0146, 0.9938], ["Se", 0.1959, 0.0163, 0.1152], ["W", 0.6956, 0.6814, 0.0546], ["Se", 0.3627, 0.3498, 0.9935], ["Se", 0.3624, 0.3481, 0.1149], ["W", 0.862, 0.0153, 0.0545], ["Se", 0.5292, 0.6821, 0.994], ["Se", 0.5298, 0.6816, 0.1155], ["W", 0.6947, 0.1821, 0.0548], ["Se", 0.3615, 0.8472, 0.9953], ["Se", 0.3639, 0.8504, 0.1158], ["W", 0.8618, 0.5159, 0.0552], ["Se", 0.5286, 0.1816, 0.9938], ["Se", 0.5286, 0.1832, 0.1153], ["W", 0.0289, 0.8484, 0.0549], ["Se", 0.6964, 0.5156, 0.9937], ["Se", 0.6944, 0.5149, 0.1156], ["W", 0.0297, 0.3501, 0.0552], ["Se", 0.695, 0.0152, 0.994], ["Se", 0.6961, 0.0161, 0.1153], ["O", 0.6346, 0.288, 0.5427], ["Si", 0.7877, 0.1549, 0.4235], ["O", 0.4498, 0.3135, 0.2257], ["O", 0.4109, 0.9292, 0.8796], ["Si", 0.8838, 0.5807, 0.4458], ["O", 0.6641, 0.3073, 0.3055], ["Si", 0.6321, 0.1589, 0.6705], ["N", 0.6998, 0.056, 0.6697], ["O", 0.5318, 0.144, 0.7136], ["Si", 0.339, 0.6712, 0.7969], ["O", 0.8226, 0.2201, 0.2787], ["O", 0.5083, 0.1474, 0.3808], ["O", 0.8874, 0.58, 0.5547], ["O", 0.4016, 0.8745, 0.3851], ["Si", 0.9966, 0.9911, 0.5418], ["Si", 0.3327, 0.037, 0.476], ["Zr", 0.3281, 0.1583, 0.3653], ["N", 0.7613, 0.5064, 0.8142], ["O", 0.0054, 0.5206, 0.8228], ["Si", 0.4399, 0.9115, 0.8229], ["N", 0.2921, 0.7958, 0.7906], ["Si", 0.0521, 0.2179, 0.3637], ["Zr", 0.449, 0.9103, 0.2502], ["Zr", 0.107, 0.4796, 0.5181], ["O", 0.5317, 0.4597, 0.8602], ["O", 0.2338, 0.3763, 0.5258], ["O", 0.9431, 0.1662, 0.6302], ["O", 0.3138, 0.1393, 0.4409], ["Si", 0.838, 0.1169, 0.5273], ["O", 0.8729, 0.7364, 0.7247], ["Si", 0.6801, 0.8787, 0.7995], ["O", 0.5326, 0.1242, 0.6214], ["O", 0.8892, 0.0752, 0.2194], ["Zr", 0.0122, 0.4349, 0.3999], ["Si", 0.1864, 0.8561, 0.7713], ["Zr", 0.286, 0.7135, 0.6934], ["Si", 0.6659, 0.1797, 0.2796], ["Si", 0.8419, 0.4196, 0.8119], ["O", 0.2771, 0.8984, 0.2293], ["N", 0.0268, 0.0106, 0.4793], ["N", 0.7242, 0.8669, 0.6369], ["O", 0.9989, 0.1119, 0.3204], ["O", 0.9793, 0.2446, 0.5109], ["O", 0.1152, 0.3778, 0.3475], ["O", 0.469, 0.0287, 0.4719], ["Si", 0.888, 0.706, 0.5851], ["O", 0.7586, 0.3118, 0.6652], ["O", 0.5529, 0.5993, 0.6561], ["O", 0.0504, 0.8142, 0.8024], ["O", 0.2899, 0.0168, 0.763], ["Si", 0.3724, 0.7313, 0.5774], ["O", 0.9198, 0.5384, 0.7076], ["Zr", 0.0639, 0.1302, 0.2519], ["O", 0.5026, 0.706, 0.5782], ["O", 0.3825, 0.6266, 0.3758], ["O", 0.2786, 0.2441, 0.3046], ["O", 0.3539, 0.7656, 0.3008], ["O", 0.3655, 0.1022, 0.532], ["O", 0.7378, 0.1046, 0.4821], ["Zr", 0.3567, 0.4522, 0.348], ["O", 0.7402, 0.1165, 0.573], ["Si", 0.35, 0.3516, 0.2557], ["O", 0.5255, 0.8126, 0.2165], ["Si", 0.5321, 0.0183, 0.3726], ["Si", 0.2891, 0.128, 0.5776], ["O", 0.0218, 0.2975, 0.8176], ["Zr", 0.5598, 0.0887, 0.5379], ["O", 0.5827, 0.1116, 0.2307], ["O", 0.25, 0.5558, 0.8375], ["O", 0.9338, 0.7343, 0.4631], ["O", 0.0208, 0.4086, 0.5837], ["N", 0.3255, 0.5912, 0.7434], ["O", 0.0684, 0.4237, 0.9022], ["O", 0.0179, 0.3881, 0.6814], ["Si", 0.7963, 0.0349, 0.6151], ["O", 0.1421, 0.4275, 0.4488], ["Si", 0.6504, 0.8986, 0.6859], ["Si", 0.8558, 0.2201, 0.8061], ["Si", 0.8823, 0.3826, 0.7044], ["Si", 0.4565, 0.1374, 0.7654], ["N", 0.856, 0.9976, 0.5558], ["N", 0.7955, 0.3007, 0.4057], ["O", 0.1922, 0.3551, 0.6242], ["Si", 0.389, 0.9744, 0.6242], ["Si", 0.0886, 0.4484, 0.8438], ["Si", 0.584, 0.4349, 0.8069], ["O", 0.7256, 0.4891, 0.4632], ["N", 0.4898, 0.2857, 0.7838], ["O", 0.0563, 0.7712, 0.287], ["N", 0.4166, 0.5022, 0.2829], ["O", 0.2762, 0.6593, 0.626], ["Zr", 0.674, 0.3661, 0.3745], ["Si", 0.0533, 0.8904, 0.4538], ["Zr", 0.8449, 0.7103, 0.7956], ["O", 0.6026, 0.5682, 0.7726], ["Zr", 0.118, 0.2251, 0.4661], ["O", 0.1907, 0.8958, 0.4759], ["O", 0.9868, 0.5282, 0.4669], ["O", 0.4819, 0.3636, 0.3718], ["O", 0.1115, 0.9929, 0.2409], ["N", 0.423, 0.9002, 0.5767], ["O", 0.1661, 0.6534, 0.3718], ["O", 0.3594, 0.9044, 0.676], ["Si", 0.9647, 0.6921, 0.695], ["O", 0.2125, 0.2984, 0.223], ["O", 0.8004, 0.2869, 0.8483], ["O", 0.6842, 0.8461, 0.7392], ["N", 0.5093, 0.8063, 0.814], ["O", 0.3733, 0.294, 0.5875], ["N", 0.7912, 0.0498, 0.8088], ["Zr", 0.0523, 0.7411, 0.3562], ["Si", 0.6257, 0.7063, 0.6102], ["N", 0.837, 0.3177, 0.7614], ["O", 0.9581, 0.7153, 0.6379], ["Zr", 0.5122, 0.6236, 0.7231], ["N", 0.8845, 0.5644, 0.3826], ["Zr", 0.6959, 0.4768, 0.5369], ["Si", 0.1812, 0.9175, 0.2674], ["O", 0.9878, 0.8528, 0.5612], ["O", 0.4921, 0.7847, 0.6886], ["O", 0.2743, 0.02, 0.6177], ["Si", 0.2343, 0.3024, 0.5765], ["O", 0.5687, 0.0345, 0.3132], ["O", 0.2628, 0.9935, 0.3183], ["N", 0.1433, 0.1282, 0.5644], ["O", 0.6653, 0.0274, 0.396], ["N", 0.7172, 0.6489, 0.5793], ["O", 0.0736, 0.9003, 0.3943], ["O", 0.7622, 0.8122, 0.8242], ["O", 0.1239, 0.7698, 0.7171], ["O", 0.518, 0.0594, 0.8001], ["Si", 0.3318, 0.7268, 0.3575], ["O", 0.2713, 0.6489, 0.5322], ["Si", 0.0377, 0.3296, 0.6297], ["O", 0.1881, 0.2304, 0.3928], ["N", 0.9502, 0.1899, 0.4129], ["H", 0.841, 0.1648, 0.2558], ["H", 0.8086, 0.9999, 0.2065], ["H", 0.5021, 0.723, 0.2276], ["H", 0.5357, 0.3402, 0.2406], ["H", 0.8716, 0.0443, 0.8225], ["H", 0.9759, 0.3658, 0.9123], ["H", 0.4434, 0.3867, 0.8684], ["H", 0.3792, 0.8539, 0.9017]]}, "structure_after_r2scan": {"lattice_angstrom": [[11.424, 0.0, 0.0], [-5.712, 9.894, 0.0], [0.0, 0.0, 27.392]], "sites_fractional": [["W", 0.2274, 0.6914, 0.0584], ["Se", 0.8928, 0.3582, 0.998], ["Se", 0.8944, 0.3587, 0.1188], ["W", 0.395, 0.0271, 0.0575], ["Se", 0.0618, 0.6918, 0.9969], ["Se", 0.0612, 0.693, 0.1192], ["W", 0.2283, 0.1922, 0.0567], ["Se", 0.8953, 0.859, 0.9962], ["Se", 0.8945, 0.8588, 0.1182], ["W", 0.395, 0.5263, 0.0574], ["Se", 0.061, 0.1931, 0.9961], ["Se", 0.0619, 0.1915, 0.1174], ["W", 0.5618, 0.8577, 0.0578], ["Se", 0.229, 0.5268, 0.997], ["Se", 0.2287, 0.5253, 0.1193], ["W", 0.5618, 0.3591, 0.0569], ["Se", 0.2282, 0.0251, 0.9961], ["Se", 0.2283, 0.0268, 0.1184], ["W", 0.728, 0.6919, 0.057], ["Se", 0.3952, 0.3598, 0.996], ["Se", 0.3949, 0.3589, 0.1175], ["W", 0.8945, 0.0254, 0.057], ["Se", 0.5613, 0.6922, 0.9961], ["Se", 0.5623, 0.6909, 0.1184], ["W", 0.7262, 0.1912, 0.0581], ["Se", 0.3939, 0.8577, 0.9975], ["Se", 0.396, 0.8606, 0.1185], ["W", 0.8947, 0.5265, 0.058], ["Se", 0.5615, 0.1921, 0.9961], ["Se", 0.5605, 0.1935, 0.1187], ["W", 0.062, 0.8592, 0.0575], ["Se", 0.729, 0.5258, 0.9962], ["Se", 0.727, 0.5255, 0.1185], ["W", 0.0623, 0.3599, 0.0577], ["Se", 0.7269, 0.0253, 0.9966], ["Se", 0.7282, 0.0246, 0.1185], ["O", 0.6363, 0.288, 0.5405], ["Si", 0.7667, 0.1412, 0.4222], ["O", 0.443, 0.2975, 0.23], ["O", 0.4163, 0.9482, 0.8775], ["Si", 0.8705, 0.5745, 0.4433], ["O", 0.6387, 0.2779, 0.3019], ["Si", 0.6279, 0.1637, 0.6689], ["N", 0.6938, 0.0592, 0.6686], ["O", 0.5274, 0.1549, 0.7109], ["Si", 0.3372, 0.677, 0.7976], ["O", 0.7961, 0.1836, 0.2848], ["O", 0.4827, 0.128, 0.3793], ["O", 0.8888, 0.5835, 0.5594], ["O", 0.378, 0.8561, 0.3871], ["Si", 0.9906, 0.9888, 0.539], ["Si", 0.3326, 0.0483, 0.4763], ["Zr", 0.2992, 0.1347, 0.3638], ["N", 0.7607, 0.512, 0.8112], ["O", 0.0048, 0.5271, 0.8212], ["Si", 0.4402, 0.9191, 0.8217], ["N", 0.2908, 0.802, 0.7905], ["Si", 0.0307, 0.2062, 0.3613], ["Zr", 0.4215, 0.8786, 0.2479], ["Zr", 0.0974, 0.4794, 0.5161], ["O", 0.5373, 0.4667, 0.8609], ["O", 0.225, 0.3743, 0.5229], ["O", 0.9383, 0.1668, 0.629], ["O", 0.3072, 0.1497, 0.4431], ["Si", 0.8296, 0.1102, 0.5257], ["O", 0.8686, 0.7386, 0.7266], ["Si", 0.678, 0.8849, 0.7993], ["O", 0.5281, 0.1255, 0.6194], ["O", 0.8788, 0.0717, 0.2191], ["Zr", 0.9875, 0.4193, 0.3982], ["Si", 0.1857, 0.8623, 0.7717], ["Zr", 0.2821, 0.7163, 0.6936], ["Si", 0.6412, 0.1463, 0.2789], ["Si", 0.8415, 0.4253, 0.8097], ["O", 0.2488, 0.8679, 0.2279], ["N", 0.0149, 0.0072, 0.4762], ["N", 0.7181, 0.8693, 0.6366], ["O", 0.9855, 0.0995, 0.3185], ["O", 0.9691, 0.2394, 0.5091], ["O", 0.0898, 0.3653, 0.3454], ["O", 0.4659, 0.0356, 0.4708], ["Si", 0.8878, 0.7131, 0.5865], ["O", 0.7561, 0.3154, 0.6624], ["O", 0.5496, 0.6015, 0.6564], ["O", 0.0509, 0.8229, 0.8031], ["O", 0.2893, 0.0224, 0.7625], ["Si", 0.3658, 0.7299, 0.5772], ["O", 0.9171, 0.5438, 0.7027], ["Zr", 0.0531, 0.1208, 0.2492], ["O", 0.4967, 0.7049, 0.578], ["O", 0.3547, 0.6077, 0.3763], ["O", 0.2615, 0.2324, 0.3051], ["O", 0.3233, 0.7454, 0.302], ["O", 0.3666, 0.108, 0.5328], ["O", 0.7247, 0.0924, 0.4816], ["Zr", 0.3394, 0.4373, 0.3481], ["O", 0.7348, 0.1133, 0.5719], ["Si", 0.3406, 0.3382, 0.256], ["O", 0.4872, 0.7674, 0.2192], ["Si", 0.507, 0.9988, 0.3722], ["Si", 0.2844, 0.1295, 0.5773], ["O", 0.022, 0.3052, 0.8172], ["Zr", 0.557, 0.089, 0.5372], ["O", 0.566, 0.0775, 0.2289], ["O", 0.2486, 0.5625, 0.8382], ["O", 0.9535, 0.7421, 0.4417], ["O", 0.0118, 0.4063, 0.581], ["N", 0.3234, 0.598, 0.7438], ["O", 0.0668, 0.4328, 0.9024], ["O", 0.0147, 0.3915, 0.6788], ["Si", 0.7912, 0.0354, 0.6145], ["O", 0.1241, 0.4196, 0.4469], ["Si", 0.644, 0.9018, 0.6854], ["Si", 0.8568, 0.2267, 0.8046], ["Si", 0.8799, 0.3877, 0.7019], ["Si", 0.4556, 0.1429, 0.7642], ["N", 0.8509, 0.9943, 0.5549], ["N", 0.7705, 0.2863, 0.4067], ["O", 0.1852, 0.3556, 0.6213], ["Si", 0.3841, 0.9752, 0.6236], ["Si", 0.0872, 0.4553, 0.8441], ["Si", 0.5826, 0.4397, 0.8068], ["O", 0.7267, 0.5162, 0.47], ["N", 0.4878, 0.2894, 0.7844], ["O", 0.0416, 0.7672, 0.2927], ["N", 0.4004, 0.4887, 0.2834], ["O", 0.2704, 0.6602, 0.6261], ["Zr", 0.6488, 0.3445, 0.3692], ["Si", 0.0641, 0.9066, 0.4489], ["Zr", 0.8459, 0.7175, 0.798], ["O", 0.5958, 0.5717, 0.7735], ["Zr", 0.11, 0.2251, 0.4641], ["O", 0.1906, 0.9057, 0.477], ["O", 0.9696, 0.5208, 0.4662], ["O", 0.4659, 0.3484, 0.3703], ["O", 0.0938, 0.9778, 0.2399], ["N", 0.4161, 0.8993, 0.576], ["O", 0.1398, 0.6406, 0.3737], ["O", 0.3575, 0.9082, 0.6758], ["Si", 0.9627, 0.6997, 0.6956], ["O", 0.2076, 0.2862, 0.2215], ["O", 0.7978, 0.2925, 0.8457], ["O", 0.6793, 0.8519, 0.7388], ["N", 0.5074, 0.8121, 0.8139], ["O", 0.3657, 0.2956, 0.5864], ["N", 0.7909, 0.056, 0.8087], ["Zr", 0.0277, 0.7312, 0.3611], ["Si", 0.6212, 0.7083, 0.6107], ["N", 0.8381, 0.3241, 0.759], ["O", 0.9613, 0.737, 0.6392], ["Zr", 0.5081, 0.6263, 0.7234], ["N", 0.858, 0.5418, 0.381], ["Zr", 0.6976, 0.4793, 0.5417], ["Si", 0.1658, 0.9043, 0.2663], ["O", 0.9852, 0.8505, 0.5564], ["O", 0.4868, 0.7856, 0.6871], ["O", 0.2698, 0.0221, 0.6174], ["Si", 0.2263, 0.3013, 0.5738], ["O", 0.5385, 0.0063, 0.3129], ["O", 0.2648, 0.9939, 0.3118], ["N", 0.1386, 0.1268, 0.5614], ["O", 0.6432, 0.0124, 0.3955], ["N", 0.7173, 0.6542, 0.5808], ["O", 0.1077, 0.934, 0.3904], ["O", 0.7586, 0.8172, 0.8239], ["O", 0.1208, 0.7747, 0.718], ["O", 0.5204, 0.0623, 0.7951], ["Si", 0.305, 0.7093, 0.3587], ["O", 0.2637, 0.6451, 0.532], ["Si", 0.0312, 0.33, 0.6276], ["O", 0.17, 0.2245, 0.3909], ["N", 0.9305, 0.1809, 0.4107], ["H", 0.8231, 0.1357, 0.2612], ["H", 0.8156, 0.0434, 0.1918], ["H", 0.4659, 0.6803, 0.233], ["H", 0.5257, 0.3186, 0.2466], ["H", 0.8645, 0.0485, 0.8273], ["H", 0.9752, 0.3722, 0.9127], ["H", 0.4585, 0.3894, 0.8739], ["H", 0.3887, 0.88, 0.9024]]}, "definitions": "The barrier for holes is the channel's valence edge less the insulator's, and that for electrons is the insulator's conduction edge less the channel's. By our own rule, the glass's valence edge passes over one filled level for every 20 anions, which in oxides usually puts it 0.2 to 0.7 eV under the highest, and with nitrogen can put it further. Its conduction edge passes over up to as many empty levels that are spread over fewer than ten atoms.", "run_times": ["r²SCAN and HSE06 on the channel in our DFT code, 2 runs (3 to 12 atoms): 24 to 45 s each on 16 vCPUs (AMD EPYC, Intel Xeon).", "melt, quench and vibrations of the glass with PET-MAD, 6 runs (113 atoms): 938 to 1,040 s each on 4 vCPUs (Intel Xeon).", "r²SCAN relaxation of the glass in our DFT code, 6 runs (113 atoms): 189 to 367 s each on 16 vCPUs (AMD EPYC).", "levels of the glass in our DFT code, once with HSE06 and twice with dielectric-dependent PBE0, 6 runs (113 atoms): 261 to 456 s each on 16 vCPUs (AMD EPYC, Intel Xeon).", "melt and quench of the film with PET-MAD, 16 runs (144 atoms): 1,112 to 2,999 s each on 4 vCPUs (AMD EPYC, Intel Xeon).", "relaxation of the sheet on the film with PET-MAD and D3, 16 runs (180 atoms): 383 to 967 s each on 4 vCPUs (AMD EPYC, Intel Xeon).", "r²SCAN+rVV10 relaxation of the stack in our DFT code, 16 runs (180 atoms): 77 to 222 s each on 16 vCPUs (AMD EPYC, Intel Xeon)."]}